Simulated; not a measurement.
{"formula": "NdB6", "space_group": "Pm-3m", "property": "the elastic constants, and the bulk, shear and Young's moduli, in a hybrid", "method": {"name": "small strains in a hybrid, starting from the crystal as relaxed in B3LYP", "program": "dft", "run_in": "B3LYP", "as_run": ["The DFT code strained the relaxed crystal in B3LYP. Its stresses are corrected for a coarse k-mesh by runs of r²SCAN. r²SCAN has next to no gap there, so that correction is rough. With unscreened exchange a metal's shear constants may be further off."], "in_general": "The crystal is strained slightly along each independent direction, in the hybrid that relaxed it and its own magnetic order. Each cell's atoms are relaxed on a coarse k-mesh, and r²SCAN's change of stress on a fine one corrects for that, except in a magnetic or correlated insulator, or where a strain nearly closes r²SCAN's gap. The moduli are Hill's means at 0 K. The DFT code relaxes the crystal and each strained cell's atoms, and gives the stresses. Our own scripts combine them and fit the constants.", "caveats": ["Those differ slightly, which adds to the error of any difference between the runs, and can by itself fail a check.", "Our PAW files hold the 4f electrons of Nd in the core, as those of a trivalent ion, so its 4f moments and levels are left out unless a method treats that shell by name."]}, "caution": "Some of these results are doubtful; see the notes after them.", "values": {"bulk_modulus_in_GPa": 176, "shear_modulus_in_GPa": 109, "Young's_modulus_in_GPa": 271}, "structure": {"cell": {"a": 4.141}, "sites": [["Nd", "1a", 0, 0, 0], ["B", "6f", 0.2005, 0.5, 0.5]], "relaxed_in": "B3LYP", "starting_structure": "a measured one from the Crystallography Open Database"}, "notes_on_the_results": {"notes": ["The DFT code strained the relaxed crystal in B3LYP. Its stresses are corrected for a coarse k-mesh by runs of r²SCAN. r²SCAN has next to no gap there, so that correction is rough. With unscreened exchange a metal's shear constants may be further off.", "Elastic constants in GPa (atoms relaxed under strains of about 2%): C₁₁ = 465, C₁₂ = 31.4, C₄₄ = 66.4.", "A polycrystal, by Hill's mean: bulk modulus 176 GPa, shear modulus 109 GPa, Young's modulus 271 GPa, Poisson's ratio 0.24. The crystal is so anisotropic that the mean is only a rough guide, since Reuss's and Voigt's bounds put the shear modulus between 91.9 and 127 GPa.", "With 500 k-points on the coarse mesh in place of 256, the bulk and shear moduli are 176 and 111 GPa, and single strains' stiffnesses move by up to 4%.", "Held at the hybrid's lattice and not its own, and with its atoms relaxed, r²SCAN gives a bulk modulus of 176 GPa and a shear modulus of 116 GPa."], "on_the_method": {"caveats": ["With 500 k-points on the coarse mesh in place of 256, the bulk and shear moduli are 176 and 111 GPa, and single strains' stiffnesses move by up to 4%."]}}, "run_times": {"this_calculation": ["r²SCAN relaxation in a fixed cell for the elastic constants, 3 runs (7 atoms, 16×16×16 k-mesh): from 11 s (3 steps) to 26 s (5 steps) on 16 vCPUs, summing to 52 s.", "B3LYP relaxation in a fixed cell for the elastic constants, 2 runs (7 atoms, 256 k-points): 73 s (4 steps) and 81 s (5 steps) on 16 vCPUs (AMD EPYC).", "r²SCAN single point for the elastic constants, 4 runs (7 atoms): from 4 s (256 k-points) to 5 s (500 k-points) on 4 vCPUs (AMD EPYC), summing to 17 s.", "r²SCAN single point for the elastic constants, 2 runs (7 atoms, 16×16×16 k-mesh): 4 to 10 s each on 16 vCPUs.", "B3LYP single point for the elastic constants, 2 runs (7 atoms, 500 k-points): 29 to 81 s each on 16 vCPUs.", "Together these used 89 vCPU-minutes."]}}